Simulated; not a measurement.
{"film": "Mo", "face": "Mo(110)", "precursor": "Mo(PF3)6", "co_reactants": ["N2O"], "about": "A calculated cycle of thermal atomic layer deposition (ALD), in growth on one face of the film itself, so it says nothing of nucleation on another material. Its values are calculated, and use a measurement only where they say so. The precursor and the process may never have been tried, and volatility wasn't calculated. * marks an adsorbed species, (g) a gas and (s) a solid. Formulas show which atoms are joined, and no multiple bonds.", "caveat": "In rev-vdW-DF2's tests of this slab with Cl, CO and an adatom, a finer k-mesh than the energies' moved an energy of adsorption by up to 0.03 eV (1.5%), a wider cell (where the site was the same) by 0.02 eV (0.8%), and more held layers by 0.02 eV (0.9%), where the percentages are of those energies' mean size.", "series": ["Thermal ALD on Mo(110) with N2O, in which the metal's precursor changes", "Thermal ALD on Mo(110) from Mo(PF3)6, in which the co-reactant changes", "Thermal ALD from Mo(PF3)6 and N2O, in which the film or its face changes"], "conditions": "Mo(PF3)6 at 10 Pa for 2 s, then N2O at 100 Pa for 10 s, each followed by 5 s in vacuum.", "method": {"slab": "The slab was cut from the crystal at rev-vdW-DF2's lattice (a = 3.149 Å), and is 6.7 Å thick, with its lowest 50% of atoms held.", "dft": "Plane-wave PAW DFT in our DFT code. Each adsorbed fragment and each step was calculated alone on a slab about 11 to 14 Å wide. Learned potentials proposed poses and paths, and rev-vdW-DF2 gave the structures and the adsorbates' harmonic vibrations. r²SCAN+rVV10, optB88-vdW and RPBE are single points on those. optB88-vdW is close kin to rev-vdW-DF2, so their agreement shows little. RPBE has no dispersion, and can leave a molecule unbound on those structures, which acts as a false barrier to its landing, so its kinetics means little for bulky precursors.", "network": "The steps were listed by rule: the loss of each ligand, the scissions of small fragments, chosen transfers of H and of ligands, and the ways to volatile products. A step outside that list may be faster. A metal complex or silane that any of our cycles doses is taken only in the pose in which it lands, even where a step makes it on the face. Some have a form that is lower by 0.2 to about 2 eV, so such a step can be far too slow.", "rates": "Harmonic transition-state theory, on the adsorbates' own modes less a saddle's lowest, with those under 50 cm⁻¹ raised to that, and ideal gases with their full entropy. There's no tunnelling, and equivalent paths count once. Diffusion and a molecule's landing in its adsorbed state are assumed to have no barrier. An atom joins or leaves a solid, with no barrier, as a bare adatom. On a flat face a lone one usually lies well above the solid, so the last ligand may leave more easily at a real step or island. A metal atom can also do so with one of the face's O, as at a kink, and in a further run with one halogen. Either can give etching, which may or may not be real. Where DFT's layers of a compound film's own elements, or of Al or Zn, gather into islands, atoms also pass straight between those and the solids, which can speed etching as well as growth, though a step's values are a lone adatom's. Other atoms first have to leave theirs.", "simulation": "Our own mean-field rate equations, with 15 sites a nm² and nothing fitted to measurements, ran from the clean face for up to 100 cycles. Residues can go on building up for thousands, so even a growth that isn't marked as still changing may later fall, or stop. By-products never return, one with a metal, Si or B but no C or H leaves no faster than its vapour pressure in that functional allows (where it isn't also a reactant, and the calculated solids and 100 Pa of O2 can make it up; RPBE's is often many powers of ten above the others', and can give false etching), and the face keeps its structure. In a cycle, residues stay on top and block the face, and a solid that their chemical potentials favour is only noted. The precursor was also run by itself, on the steps that all its cycles on this face share, and once more with its metal's carbides, nitrides, oxides and phosphides free to grow and one atomic layer of the film within reach. Any carbon of its own can also become graphite, with no barrier, in a third such run, and in no other. In those three its own O, and its N except on a nitride, are crowded as its other fragments are. No other solid has a surface of its own, so the model can miss the growth of an oxide that ends a real window. The cycles ended sooner only where they repeated exactly, or were very slow to integrate. Any others are marked as still changing if their deposit varied by over 5% plus 0.005 atoms a nm² in the last 30, unless they swing. A swing's mean can depend on the time steps. Bare foreign adatoms that are under 1e-20 a site name no solid, unless the face also holds islands of them, or bare carbon chains.", "crowding": "A fragment's binding weakens as in DFT's layers of it, or of one with the same two or more atoms other than H, and steeply beyond the densest, which a small cell can make too sharp for a large ligand. Any other, and NH3, is raised by the layer's spreading pressure times its van der Waals footprint, and if it's volatile by at most its binding. Any attraction in DFT's layers is left out, unless single atoms gather into islands. A gas with a calculated vapour pressure counts as volatile above 1e-4 Pa, a sharp switch that can itself start or stop the growth. Only this cycle's own layers lend their curves, so another cycle on this face may crowd the same fragment differently. A molecule that may lie on top of the layer takes almost no room, so one that evaporates slowly can pile up past a layer. A metal complex's saddle is raised as its reactants are, and any other by the mean of its two sides. There are no hydrogen bonds between unlike species, so NH3 and H2O are hindered too much. In 5678 of our rev-vdW-DF2 calculations of a fragment or a saddle in a layer of another, made after this rule was chosen, the mean rise was 0.52 eV, and 0.80 eV by this rule, whose mean error was 0.50 eV (77% of the rises' mean size). 40% of those layers were of O, CO, Cl or F, and 75% on pure metals. A full layer can jam, since a step's products need their whole size in it, which can give a false lack of growth. Growth can be very sensitive to those sizes: making one residue 7% smaller cut one cycle's a hundredfold, and giving fragments that differ only in H their own sizes, in place of one, moved some onsets by over 200 K, in several functionals alike. The model also assumes that H crowds only H, that bare metal atoms crowd only each other, that a co-reactant's own O, N, halogen, Si, B, Al or Zn species crowd only each other (but for O beside a halide or oxide precursor), and that all the rest crowd each other. In DFT's layers those groups do crowd each other. The assumption stands in for a real layer's defects and for reactions on top of it, so the groups' amounts can add up to more than a real face holds. One further run has a single group."}, "checks_against_measurements": ["This model missed our pass mark against published processes (70% of each outcome right, and temperatures within 50 K, better than guessing their median and 75% in order). So did an earlier version, whose cases guided its changes. It ran at its own doses, on flat faces, and is fitted to no case, but wasn't built blind to any. Growth counted, self-limited or not, at any temperature that the paper tried, unless one foreign solid stayed favoured. The figures are rev-vdW-DF2's. Its new cases are too few for a pass. Of 6 processes that grew the metal, it grew it in 3, but all of those are just old cases with one more dose. In 6 that grew an oxide or a nitride, it grew no metal, but nothing else either. For 7 precursors, its temperatures of decomposition were a mean 219 K from the published ones (42% of the absolute temperature; +162 K with its sign), or 120 K (23%; +40 K) if their carbon can become graphite, against 85 K for guessing their median. Many of the published ones are only upper bounds, and one is disputed. On the old cases, which are no test of the changes, it grew the metal in 19 of the 24 that did (RPBE in 4, and rev-vdW-DF2 in 2 if every adsorbate crowds every other), and wrongly in 3 of the 11 that didn't. It was off by 78 K (16%; +58 K) in 18 lowest reported temperatures of growth, against 47 K for guessing, and by 267 K (50%; +255 K) in 8 of decomposition, or 126 K (24%; +37 K) with graphite, against 86 K. Temperatures outside 50 to 650 °C count as those ends, and without graphite 9 of the 15 precursors didn't decompose below 650 °C. Most of the processes that grew the metal burn the ligands of Ru, Rh or Ir, and none confirms the model's growth from a chloride, or of a silicide or an aluminide.", "Against the tabulated enthalpies of 26 whole reactions of 12 precursors (halides, carbonyls and RuO₄), for each molecule of precursor, the mean absolute error was 1.57 eV (47% of the mean size) in rev-vdW-DF2, 1.59 (47%) in r²SCAN+rVV10, 1.94 (57%) in optB88-vdW and 1.76 (52%) in RPBE. Every one was too far uphill in every method, so the methods' spread doesn't show this error. VASP repeated three of them in all but RPBE, and was a further 0.05 to 0.36 eV uphill (2% to 13% of the error). In rev-vdW-DF2, 93 differences between them of over 0.3 eV (5.1 on average) were 15% off, and 95% had the right sign. So rev-vdW-DF2 missed our pass mark (0.5 eV and 15%). For 3 that burn two precursors' ligands, the mean absolute error was 5.53 eV (8.9% of the mean size) in rev-vdW-DF2, 4.46 (7.1%) in r²SCAN+rVV10, 5.67 (9.1%) in optB88-vdW and 4.88 (7.8%) in RPBE. So rev-vdW-DF2 missed our pass mark (the same).", "Against 15 barriers of small molecules on Ru, Rh, Ir and NiAl, derived from measurements (three are those of functionals that match molecular beams, one of them RPBE), the mean absolute error was 0.41 eV (46% of the mean size) in rev-vdW-DF2, 0.50 (55%) in r²SCAN+rVV10, 0.35 (39%) in optB88-vdW and 0.16 (18%) in RPBE. On average rev-vdW-DF2 put the 7 from the gas 0.56 eV (77%) too low, the 5 splittings on the surface 0.29 eV (31%) too low and the 3 recombinations 0.28 eV (22%) too high. In rev-vdW-DF2, 29 differences between them of over 0.2 eV (0.87 on average) were 58% off, and 86% had the right sign. So rev-vdW-DF2 missed our pass mark (0.2 eV and 25%, with differences under 50% off and 85% right in sign). RPBE met it. Trends between faces are barely tested. No measured case had a halogen, a precursor or a large ligand, or was on Mo or a silicide.", "Against 9 binding energies of H, O and small molecules on Ru, Rh and Ir, derived from measurements, the mean absolute error was 0.33 eV (29% of the mean size) in rev-vdW-DF2, 0.49 (43%) in r²SCAN+rVV10, 0.33 (29%) in optB88-vdW and 0.29 (25%) in RPBE. In rev-vdW-DF2, all of them were too strong. RPBE's error is mostly that of NH₃ and two alkanes, which it binds too weakly or not at all. In rev-vdW-DF2, 7 differences between them of over 0.2 eV (0.61 on average) were 25% off, and 100% had the right sign. So rev-vdW-DF2 missed our pass mark (0.2 eV and 25%, with differences under 50% off and 85% right in sign). Trends between faces are barely tested. No measured case had a halogen, a precursor or a large ligand, or was on Mo or a compound."], "this_network": {"fragments": 39, "steps": {"with a saddle": 34, "with no saddle on their lowest proposed path": 4, "with an estimated top": 6, "dropped, since a fragment of theirs falls apart by itself": 2}, "layers": 6}, "how_steps_are_given": "Each functional's list is the reaction energy and the barrier (electronic, in eV), and log10 of the rate constant per second at 200, 300 and 400 °C. All are for the bare face, and count from reactants that lie apart, so crowding changes them. A rate is the constant times each reactant's coverage, and a landing's is for one site at its dose's pressure. The bonds and the prefactor are rev-vdW-DF2's, and the prefactor goes with the electronic barrier at 300 °C. The lists of fastest steps rank only scissions, chosen transfers and desorption, and not additions or most other reverse steps, which may be faster.", "cycle": {"simulation": "rev-vdW-DF2's at 400 °C", "outcome": "no growth of Mo, with solid MoO2 favoured", "route": "A closed route for one unit of film, which doesn't run at any useful rate. It's pieced together from the commonest steps in any of that simulation's cycles, with a preference for taking up a co-reactant and for ordinary by-products.", "net": {"reaction": "Mo(PF3)6(g) + 2 N2O(g) → Mo(s) + 2 POF3(g) + 4 PF3(g) + 2 N2(g)", "electronic energy, and free energy at 200, 300 and 400 °C with each gas at 1 bar, in eV": {"rev-vdW-DF2": [-3.04, -7.32, -8.12, -8.92], "r²SCAN+rVV10": [-2.71, -6.99, -7.8, -8.59], "optB88-vdW": [-3.1, -7.38, -8.18, -8.97], "RPBE": [-4.09, -8.37, -9.17, -9.97]}, "agreement": "The functionals agree on the sign at 300 °C, where they differ by up to 1.37 eV, or 16% of its mean size.", "by_other_methods": {"about": "Enthalpy at 298 K, partly from measurement. The gases and the solid's free atoms are in each method, in Gaussians, with rev-vdW-DF2's vibrations. The atoms condense by their elements' measured enthalpies of sublimation (CRC Handbook, 2000), and a compound forms from its elements in rev-vdW-DF2. It has no spin–orbit coupling, whose lowering of a heavy atom would put deposition further downhill. No rate or simulation uses it. Against the tabulated enthalpies of 12 reductions of gaseous halides and oxides by H₂, the mean absolute error was 0.46 eV (20% of the mean size) in ωB97M-V, 0.55 (23%) in ωB97M(2) and 0.35 (15%) in CCSD(T). So ωB97M-V missed our pass mark (0.5 eV and 15%). On the 26 reactions by which the slabs' methods were checked, the mean absolute error was 0.72 eV (21% of the mean size) in ωB97M-V, 0.85 (25%) in ωB97M(2) and 0.32 (9.4%) in CCSD(T). On the 3 that burn ligands, the mean absolute error was 1.68 eV (2.7% of the mean size) in ωB97M-V, 1.68 (2.7%) in ωB97M(2) and 0.32 (2.1%) in CCSD(T) (on the 1 that gave a value). No scored case had Rh or Ir.", "enthalpy_at_25_°C_eV": {"ωB97M-V": -5.41, "ωB97M(2)": -4.67}}}, "doses": [{"dose": "Mo(PF3)6", "sum": "Mo(PF3)6(g) + 2 O* → Mo(s) + 2 POF3(g) + 4 PF3(g)", "steps": [{"step": "Mo(PF3)6(g) → Mo(PF3)6*", "rev-vdW-DF2": [-0.44, 0.0, 2.8, 2.2, 1.9], "r²SCAN+rVV10": [-0.66, 0.0, 3.5, 3.5, 3.4], "optB88-vdW": [-0.65, 0.0, 3.5, 3.5, 3.4], "RPBE": [0.37, 0.37, -5.9, -5.0, -4.3]}, {"step": "Mo(PF3)6* → Mo(PF2)2(PF3)3* + PF3* + 2 F*", "note": "Its top isn't a converged saddle, but is held where a learned potential's was. In DFT further bonds parted beyond its top. No minimum was found for Mo(PF3)5*, whose pieces stand for it.", "rev-vdW-DF2": [-5.94, 1.02, 1.8, 3.6, 4.9], "r²SCAN+rVV10": [-6.55, 0.93, 2.8, 4.5, 5.6], "optB88-vdW": [-5.74, 0.95, 2.6, 4.3, 5.5], "RPBE": [-3.62, 2.18, -10.5, -6.5, -3.7], "log10_prefactor": 12.6}, {"step": "Mo(PF2)2(PF3)3* → Mo(PF2)(PF3)3* + PF2*", "rev-vdW-DF2": [-0.1, 0.36, 9.4, 10.0, 10.5], "r²SCAN+rVV10": [-0.05, 0.4, 9.0, 9.7, 10.2], "optB88-vdW": [-0.09, 0.37, 9.3, 9.9, 10.4], "RPBE": [-0.48, 0.39, 9.0, 9.8, 10.3], "bonds_at_the_saddle": "Mo–P 2.88 Å", "log10_prefactor": 13.2}, {"step": "Mo(PF2)(PF3)3* → Mo(PF2)(PF3)2* + PF3*", "note": "Its lowest proposed path had no saddle. Any further barrier is the height of a pose on that path over the lowest one.", "rev-vdW-DF2": [-0.24, 11.3, 11.7, 12.0], "r²SCAN+rVV10": [-0.22, 0.28, 10.7, 11.3, 11.6], "optB88-vdW": [-0.21, 0.24, 11.2, 11.7, 12.0], "RPBE": [-0.33, 0.22, 11.5, 11.9, 12.1], "log10_prefactor": 13.8}, {"step": "Mo(PF2)(PF3)2* → Mo(PF2)(PF3)* + PF3*", "note": "In DFT further bonds parted beyond its top.", "rev-vdW-DF2": [-0.74, 8.5, 9.2, 9.7], "r²SCAN+rVV10": [-0.88, 0.39, 8.4, 9.1, 9.6], "optB88-vdW": [-0.68, 8.5, 9.2, 9.7], "RPBE": [-0.68, 0.54, 6.8, 7.8, 8.5], "bonds_at_the_saddle": "Mo–F 2.53 Å", "log10_prefactor": 12.5}, {"step": "Mo(PF2)(PF3)* → Mo(PF3)* + PF2*", "rev-vdW-DF2": [0.04, 10.4, 10.8, 11.2], "r²SCAN+rVV10": [0.06, 0.34, 9.5, 10.2, 10.6], "optB88-vdW": [0.03, 0.25, 10.5, 10.9, 11.2], "RPBE": [-0.08, 10.6, 11.1, 11.4], "bonds_at_the_saddle": "Mo–P 2.75 Å", "log10_prefactor": 13.1}, {"step": "Mo(PF3)* → Mo* + PF3*", "note": "Its lowest proposed path had no saddle. Any further barrier is the height of a pose on that path over the lowest one.", "rev-vdW-DF2": [9.9, 10.3, 10.6], "r²SCAN+rVV10": [0.32, 0.33, 9.0, 9.6, 10.0], "optB88-vdW": [0.24, 0.24, 10.2, 10.6, 10.9], "RPBE": [0.25, 0.25, 10.6, 11.1, 11.3], "log10_prefactor": 12.6}, {"step": "PF3* → PF3(g)", "times": "4", "rev-vdW-DF2": [1.54, 1.54, 0.8, 3.5, 5.3], "r²SCAN+rVV10": [1.88, 1.88, -2.8, 0.5, 2.8], "optB88-vdW": [1.53, 1.53, 0.9, 3.6, 5.4], "RPBE": [0.92, 0.92, 7.5, 9.0, 10.0], "log10_prefactor": 17.1}, {"step": "PF2* + O* → PF2O*", "times": "2", "rev-vdW-DF2": [0.83, 1.36, -1.7, 0.8, 2.6], "r²SCAN+rVV10": [0.84, 1.45, -2.7, 0.0, 1.9], "optB88-vdW": [0.81, 1.36, -1.7, 0.8, 2.6], "RPBE": [0.83, 1.45, -2.7, 0.0, 1.9], "bonds_at_the_saddle": "O–P 2.13 Å", "log10_prefactor": 12.7}, {"step": "PF2O* + F* → POF3*", "times": "2", "rev-vdW-DF2": [1.47, 1.47, -3.0, -0.3, 1.6], "r²SCAN+rVV10": [1.54, 1.55, -3.9, -1.0, 1.0], "optB88-vdW": [1.51, 1.51, -3.2, -0.5, 1.5], "RPBE": [1.52, 1.52, -3.5, -0.7, 1.3], "bonds_at_the_saddle": "P–F 1.96 Å", "log10_prefactor": 12.6}, {"step": "POF3* → POF3(g)", "times": "2", "rev-vdW-DF2": [1.75, 1.75, -1.9, 1.3, 3.4], "r²SCAN+rVV10": [1.9, 1.9, -3.4, 0.0, 2.4], "optB88-vdW": [1.79, 1.79, -2.2, 1.0, 3.2], "RPBE": [0.71, 0.71, 9.2, 10.4, 11.2], "log10_prefactor": 16.7}, {"step": "Mo* → Mo(s)", "reaction_energy_eV": {"rev-vdW-DF2": -1.12, "r²SCAN+rVV10": -1.18, "optB88-vdW": -1.03, "RPBE": -0.99}}]}, {"dose": "N2O", "sum": "2 N2O(g) → 2 N2(g) + 2 O*", "steps": [{"step": "N2O(g) → N2* + O*", "times": "2", "note": "No minimum was found for N2O*, whose pieces stand for it.", "rev-vdW-DF2": [-6.13, 0.0, 5.1, 5.0, 5.0], "r²SCAN+rVV10": [-6.61, 0.0, 5.1, 5.0, 5.0], "optB88-vdW": [-6.16, 0.0, 5.1, 5.0, 5.0], "RPBE": [-4.94, 0.0, 5.1, 5.0, 5.0]}, {"step": "N2* → N2(g)", "times": "2", "rev-vdW-DF2": [1.61, 1.61, -0.6, 2.4, 4.4], "r²SCAN+rVV10": [1.8, 1.8, -2.6, 0.7, 3.0], "optB88-vdW": [1.5, 1.5, 0.6, 3.3, 5.2], "RPBE": [0.78, 0.78, 8.3, 9.7, 10.6], "log10_prefactor": 16.5}]}]}, "competing_reactions": {"fastest_steps_of_each_reactant_and_ligand": {"Mo(PF3)6*": [{"step": "Mo(PF3)6* → Mo(PF3)6(g)", "rev-vdW-DF2": [0.44, 0.44, 13.0, 13.1, 13.1], "r²SCAN+rVV10": [0.66, 0.66, 11.4, 12.4, 13.1], "optB88-vdW": [0.65, 0.65, 11.5, 12.5, 13.1], "RPBE": [-0.37, 0.0, 13.0, 13.1, 13.1], "log10_prefactor": 17.0}, {"step": "Mo(PF3)6* → Mo(PF2)2(PF3)3* + PF3* + 2 F*", "values": "as above"}], "PF3*": [{"step": "PF3* → PF2* + F*", "rev-vdW-DF2": [-1.04, 0.27, 10.2, 10.7, 11.0], "r²SCAN+rVV10": [-1.12, 0.31, 9.7, 10.3, 10.7], "optB88-vdW": [-1.04, 0.27, 10.1, 10.6, 11.0], "RPBE": [-0.94, 0.32, 9.6, 10.2, 10.6], "bonds_at_the_saddle": "F–P 2.09 Å", "log10_prefactor": 13.0}, {"step": "PF3* → PF3(g)", "values": "as above"}]}, "the_precursor_alone": {"about": "One dose and purge of the precursor on the clean face at 400 °C, in rev-vdW-DF2's simulation.", "gases_given_off_less_taken_up_per_nm2": {}, "left_on_each_nm2": {}}, "by_thermodynamics": {"about": "Each reactant's most favourable overall reaction by itself or with the film, whatever its rate, among the calculated solids and this network's gases, by rev-vdW-DF2's free energy at 300 °C.", "Mo(PF3)6": {"reaction": "103/5 Mo(s) + Mo(PF3)6(g) → 6 Mo3P(s) + 18/5 MoF5(s)", "electronic energy, and free energy at 200, 300 and 400 °C with each gas at 1 bar, in eV": {"rev-vdW-DF2": [-4.16, -3.54, -3.38, -3.25], "r²SCAN+rVV10": [-4.66, -4.03, -3.88, -3.74], "optB88-vdW": [-4.53, -3.91, -3.76, -3.62], "RPBE": [-2.52, -1.89, -1.74, -1.6]}, "agreement": "The functionals agree on the sign at 300 °C, where they differ by up to 2.14 eV, or 67% of its mean size."}, "N2O": {"reaction": "9/2 Mo(s) + N2O(g) → 2 Mo2N(s) + 1/2 MoO2(s)", "electronic energy, and free energy at 200, 300 and 400 °C with each gas at 1 bar, in eV": {"rev-vdW-DF2": [-5.69, -4.91, -4.74, -4.58], "r²SCAN+rVV10": [-5.88, -5.11, -4.93, -4.77], "optB88-vdW": [-5.9, -5.13, -4.95, -4.79], "RPBE": [-3.87, -3.09, -2.92, -2.76]}, "agreement": "The functionals agree on the sign at 300 °C, where they differ by up to 2.03 eV, or 46% of its mean size."}}, "decomposition_in_the_gas": {"method": "Single points in Gaussian bases in our DFT code, on PBE0-D3(BJ) structures, for the single steps that a search with the learned potential OrbMol-v2 found likeliest. Saddles have transition-state theory's rates, and bonds that break without one a ceiling, from rejoining at every collision. The rates are for 10 Pa of the vapour in 100 Pa of N2, and are forward ones alone, so less is lost where the products rejoin. Surfaces, chains and routes of several steps aren't counted, and can be far faster. Against 5 measured rates of silanes' and aluminium alkyls' eliminations at high pressure, the rates were off by a mean factor of 18.1 in ωB97M-V, 19.8 in PBE0-D3(BJ) and 86.0 in r²SCAN-D4. As free-energy barriers, in ωB97M-V, 8 differences between them of over 0.2 eV (0.68 on average) were 29% off, and 100% had the right sign. So ωB97M-V missed our pass mark (tenfold, with differences under 50% off and 85% right in sign). No transition metal's rate was checked, nor the slowing at low pressure. These rates aren't in the simulation.", "Mo(PF3)6": {"fastest_at_400_°C": "Mo(PF3)6 → Mo(PF3)5 + PF3", "log10 of a ceiling on the calculated channels' forward rate per second at 200, 300 and 400 °C": {"ωB97M-V": [0.9, 4.5, 6.5], "PBE0-D3(BJ)": [0.1, 3.7, 6.2], "r²SCAN-D4": [0.7, 4.3, 6.5], "ωB97M(2)": [-0.1, 3.6, 6.1]}}, "N2O": {"fastest_at_400_°C": "N2O → N2 + O", "doubts": ["Some of these results are doubtful; see the notes after them."], "log10 of a ceiling on the calculated channels' forward rate per second at 200, 300 and 400 °C": {"ωB97M-V": [-8.2, -5.2, -3.2], "PBE0-D3(BJ)": [-12.3, -8.5, -5.9], "r²SCAN-D4": [-14.2, -10.2, -7.3], "ωB97M(2)": [-8.5, -5.5, -3.4], "CCSD(T)": [-7.4, -4.6, -2.6]}, "notes_on_the_results": {"doubts": ["The fastest channel, N2O → N2 + O, needs a change of spin, so its real rate may be lower by many powers of ten."]}}}}, "simulated_growth": {"about": "Simulated every 25 °C. Growth is the metal's atoms a nm² in the last cycle, and counts from 0.15. It's unlimited, as in chemical vapour deposition, if it's over 30 or if a dose of the precursor by itself still deposits over a quarter as much after 200 to 1,900 s of it, on the shared steps, which lack any traps or routes that this cycle's add. That deposit may then still be changing, by tenfold or more. What one reactant deposits otherwise is named at about that share, and etching is a net loss of the metal. Such rates assume an endless supply of gas. Self-limited growth needn't be saturated, since the cycle may clear the residues that stop a reactant by itself. A window is where growth is self-limited, the metal's share of the deposit is within 9 at.% of the film's, the precursor doesn't go on depositing with its residues, and no foreign solid is named. One is named only if it's favoured at the end of every dose (in unlimited growth, of the precursor's), among the elements and the incomplete set of compounds, nearly all binary, that were calculated. The face also has to hold over one atom a nm² of each of its foreign elements, even if only in whole ligands, so a solid may be favoured within a window too. Of several, the one that gains most for each of its atoms is named, though another may be more stable. All four functionals put every checked deposition from a halide, a carbonyl or RuO4 too far uphill, by about half of its enthalpy's mean size, so a lack of growth, or etching, may be false even where they agree.", "doubt": "Near or below the simulated amounts of O*, DFT's layers rebuild the face or react, so their saturation is unsure, and a real face may go on reacting.", "rev-vdW-DF2": {"outcomes": {"50 to 650 °C": "no growth of Mo, with solid MoO2 favoured"}, "°C": [100, 150, 200, 250, 300, 350, 400], "Mo in a cycle": [0, 0, 0, 0, 0, 0, 0], "Mo from the precursor alone": [0, 0, 0, 0, 0, 0, 0], "at_400_°C_where_the_cycles_give_no_growth": {"left_on_each_nm2": {"O*": 15}, "most_limiting_step": "Mo(PF3)6* → Mo(PF2)2(PF3)3* + PF3* + 2 F*, in the dose and purge of Mo(PF3)6. Its barrier on the bare face is 1.02 eV. Made ten times faster both ways, it raises the growth a few cycles later from 1.2e-05 to 0.00012, the most of 27 tried that pile up no residue. Over the last 20 of 200 more cycles the mean growth is 8.6e-05 with that haste, and 1.2e-05 without."}}, "r²SCAN+rVV10": {"outcomes": {"50 to 650 °C": "no growth of Mo, with solid MoO2 favoured"}, "°C": [100, 150, 200, 250, 300, 350, 400], "Mo in a cycle": [0, 0, 0, 0, 0, 0, 0], "Mo from the precursor alone": [0, 0, 0, 0, 0, 0, 0], "at_400_°C_where_the_cycles_give_no_growth": {"left_on_each_nm2": {"O*": 15, "F*": 1.8, "PO*": 0.61}, "most_limiting_step": "The face is still slowly filling with F and P, of which the doses remove less than they bring."}}, "optB88-vdW": {"outcomes": {"50 to 650 °C": "no growth of Mo, with solid MoO2 favoured"}, "°C": [100, 150, 200, 250, 300, 350, 400], "Mo in a cycle": [0, 0, 0, 0, 0, 0, 0], "Mo from the precursor alone": [0, 0, 0, 0, 0, 0, 0], "at_400_°C_where_the_cycles_give_no_growth": {"left_on_each_nm2": {"O*": 16, "F*": 1.4, "PO*": 0.47}, "most_limiting_step": "The face is still slowly filling with F, of which the doses remove less than they bring."}}, "RPBE": {"outcomes": {"50 to 650 °C": "no growth of Mo, with solid Mo4O11 favoured"}, "°C": [100, 150, 200, 250, 300, 350, 400], "Mo in a cycle": [0, 0, 0, 0, 0, 0, 0], "Mo from the precursor alone": [0, 0, 0, 0, 0, 0, 0], "at_400_°C_where_the_cycles_give_no_growth": {"left_on_each_nm2": {"O*": 14}}}, "rev-vdW-DF2, if every adsorbate crowds every other": {"50 to 650 °C": "no growth of Mo, with solid MoO2 favoured"}, "rev-vdW-DF2, if a metal atom can join or leave the film with one halogen, as at a kink": {"50 to 650 °C": "no growth of Mo, with solid MoO2 favoured"}}, "one_simulated_cycle": {"about": "Cycle 100 of rev-vdW-DF2's simulation at 400 °C, on each nm². Only the largest amounts are given.", "doses": [{"dose": "Mo(PF3)6", "gases_given_off_less_taken_up": {"O2(g)": 0.025}, "left_after_its_purge": {"O*": 15}}, {"dose": "N2O", "gases_given_off_less_taken_up": {"N2(g)": 15000000, "N2O(g)": -15000000, "O2(g)": 7600000}, "left_after_its_purge": {"O*": 15}}]}, "simulated_window_up_to_400_°C": {"rev-vdW-DF2": "none", "r²SCAN+rVV10": "none", "optB88-vdW": "none", "RPBE": "none", "agreement": "No functional has one.", "rev-vdW-DF2, if every adsorbate crowds every other": "none", "rev-vdW-DF2, if a metal atom can join or leave the film with one halogen, as at a kink": "none"}}